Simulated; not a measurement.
{"formula": "Sm3AuO6", "space_group": "P-1", "property": "band gap under pressure", "method": {"name": "r²SCAN, from cells of slightly less and more volume with the shape and atoms relaxed, at 0 K", "program": "our DFT code", "known_error": "In our tests of r²SCAN on nine mostly stiff crystals without moments, the gap's dE/d ln V was on average 1.0 eV from the measured one and its dE/dP 7 meV per GPa, though a soft crystal's error per GPa can be many times that; none of those tests used our PAW files with 4f in the core."}, "notes": ["With 4f held in the core, the band edges are those of the other electrons, and the real crystal may have a 4f level between them.", "The slopes leave out spin–orbit coupling, which can change them.", "The remaining notes are on the crystal's structure and ground state.", "Sm is calculated as trivalent, with its 4f electrons held in the core, so their moment and levels are left out. Its PAW file is pslibrary's, regenerated with an added f projector that was set by agreement with VASP.", "Sm's empty 4f level may really lie below the conduction band, and narrow the gap.", "The gap in r²SCAN is usually too narrow, unless a real 4f level lies inside it.", "The ground state's values with spin–orbit coupling are our DFT code's without it, plus the changes that VASP finds in r²SCAN, since our DFT code can't add it with our PAW files that hold 4f electrons in the core."], "caution": "Some of these results are doubtful; see the notes after them.", "structure": {"cell": {"a": 3.727, "b": 5.629, "c": 7.073, "alpha": 90.74, "beta": 103.02, "gamma": 91.11}, "sites": [["Sm", "1a", 0, 0, 0], ["Sm", "2i", 0.3896, 0.471, 0.7335], ["Au", "1b", 0, 0, 0.5], ["O", "2i", 0.1293, 0.7923, 0.2954], ["O", "2i", 0.1555, 0.3003, 0.3835], ["O", "2i", 0.4834, 0.7443, 0.9792]], "relaxed_in": "r²SCAN", "starting_structure": "a measured one from the Crystallography Open Database"}, "values": {"gap_slope_with_pressure_meV_per_GPa": null, "gap_slope_with_log_volume_eV": null, "least_direct_gap_slope_with_log_volume_eV": -1.66, "hydrostatic_bulk_modulus_GPa": 136}, "ground_state": {"method": "r²SCAN", "program": "our DFT code", "energy_above_hull_meV_per_atom": 0, "band_gap_eV": 2.25, "band_gap_with_spin_orbit_eV": 2.21, "magnetic_order_without_4f_moments": "none"}, "notes_on_the_results": {"notes": ["With 2% less and more volume (steps of 0.02 in ln V), and the shape and atoms relaxed, the pressure changes by +2.79 and −2.64 GPa, which is a bulk modulus of 136 GPa. Each 1% of volume changes a by 0.19%, b by 0.22% and c by 0.51%, and the angles too.", "The r²SCAN gap changes by +50 meV when squeezed and by −60 meV when stretched. Those make no single slope, as the top of the valence bands moves to another k-point when stretched. The squeezed side alone gives a dE/d ln V of −2.48 eV and the stretched side −2.98, and neither counts as a result.", "The least direct gap changes by +32 meV when squeezed and by −35 meV when stretched, so its dE/d ln V is −1.66 eV and its dE/dP is 12.2 meV per GPa."]}, "run_times": {"this_property": ["Our DFT code, r²SCAN relaxation in a fixed cell, 11 runs (10 atoms, 288 k-points): from 13 s (1 step) to 27 s (4 steps) on 16 vCPUs (AMD EPYC), summing to 3.6 min.", "Our DFT code, r²SCAN single point with band energies, 3 runs (10 atoms, 72 k-points, bands at 68 k-points): 11 to 13 s each on 4 vCPUs (AMD EPYC), summing to 37 s.", "Together these used 60 vCPU-minutes."]}}